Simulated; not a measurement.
{"material": "amorphous SiO₂/largely crystalline HfO₂ with an oxide layer of 75% Nd and 25% Sm", "family": "dipole layers between amorphous silica and largely crystalline hafnia", "design": {"dopant": "Sm", "codopant": "Nd", "share": 75}, "added_cations_1e14_per_cm2": {"Nd": 5.44, "Sm": 1.81}, "method": "Learned potentials made this structure. NEP89 quenched the two films, and PET-MAD relaxed them, and then, with every mass set to 25 u, melted the middle of the stack at 5000 K, held it at 3200 K for 4.5 ps, cooled it to 1400 K in 9 ps and then to 100 K, and relaxed it. r²SCAN in our DFT code at 500 eV (PAW, Γ point, dipole correction) then relaxed it for up to 12 steps, towards 0.12 eV/Å. Atoms tagged 0 stayed where the potentials put them, and those tagged 2 moved as one body. The undoped stacks' and crystalline oxides' values were calculated beforehand in our DFT code, with the same PAW files. A threshold shift is the vacuum step of a blank, which is the same stack with a layer of HfO₂, less this stack's. The learned potential is poor for open 4f shells, so it melted La in place of Nd, and only the DFT relaxation tells the two apart. There Nd is trivalent, with its 4f electrons held in the core, so their levels are left out of the gap. The learned potential is poor for open 4f shells, so it melted Y in place of Sm, and only the DFT relaxation tells the two apart. There Sm is trivalent, with its 4f electrons held in the core, so their levels are left out of the gap.", "check_against_measurements": "This method missed its check: for six elements, differences between mean shifts were 0.32 V off, where 0.25 was allowed and predicting no change gives 0.44. That supports a large change's direction, and not its size. The other quantities are unchecked. No measured shift was compared for Nd. No measured shift was compared for Sm.", "limits": "There is no silicon channel, gate metal or fixed charge, and the layer was put at the interface by hand. The potentials have no explicit long-range electrostatics. PET-MAD's energies favour large dipoles more than r²SCAN's do, so it probably exaggerates differences between layers. The slab's free faces can set its gap. The melt's height is fixed by an assumed volume for each oxide, which the added thickness mostly repeats.", "note": "This is one small glass. Its step scatters from glass to glass by 0.6 to 1.2 V, depending on the layer, so only the mean of many is a prediction. A state's shares are as our DFT code divides it among the atoms, and another division would give other shares.", "caution": "Some of these results are doubtful; see the notes after them.", "zero_of_the_shifts": "The blank only adds HfO₂ to HfO₂, which should shift nothing, yet its vacuum step lies 0.26 ± 0.05 V from that of the stack with no layer, for an unknown cause. So the zero of these shifts is unsure by about that much, and those from the blank were mostly more negative than the measured ones.", "threshold_shift_of_all_cells_V": {"mean": -0.48, "standard_error": 0.07, "cells": 128, "mean_from_the_stack_with_no_layer": -0.215}, "r2SCAN": {"vacuum_step_hafnia_less_silica_eV": -0.614, "slab_gap_eV": 4.176, "highest_filled_state_shares": {"O": 0.96, "Si": 0.0, "Hf": 0.03, "Nd": 0.01, "Sm": 0.0}, "lowest_empty_state_shares": {"O": 0.51, "Si": 0.03, "Hf": 0.32, "Nd": 0.12, "Sm": 0.02}, "threshold_shift_V": -0.134, "largest_force_left_eV_per_angstrom": 0.274, "dopants": {"Nd": {"effective_coordination_number": 5.38, "oxygen_bond_angstrom": 2.394, "share_of_its_oxygens_on_Si": 0.38, "share_of_its_oxygens_on_Hf": 0.62}, "Sm": {"effective_coordination_number": 4.99, "oxygen_bond_angstrom": 2.304, "share_of_its_oxygens_on_Si": 0.2, "share_of_its_oxygens_on_Hf": 0.7}}, "Si_O_Si_bridges": 43, "oxygens_on_one_Si": 10, "O_O_bonds": 0}, "structure_from_the_learned_potentials": {"cell_angstrom": [10.5, 10.5, 29.0], "elements": "O Si Si O Si Si O O O O O O O O Si Si O Si O O Si O Si O O O O O O O O O Si Si Si Si O Si O O O O O O O O O Si Si Si O O Si O Si Si Si O O Si O Si O O O O O O O O Si O O O O Hf O Hf Hf O O Hf O O Hf O O O O O O O O O Hf O O O O Hf Hf O Hf Hf Hf O O Hf O Hf O O Hf Hf Hf O Hf O Hf Hf O Hf O O O O O O O O O O O O Hf O O Hf O O Hf Hf O O O O O O O O Nd Nd O O Sm O O Nd Sm O Nd Nd O Nd", "tags": "00111101010010011110101010000111100000111001111110000100010111100000100121211221211121122222111212121221122221222221121211111112212111122221121211111111111111111111", "positions_angstrom": [[3.792, 8.636, 7.529], [7.759, 6.128, 5.796], [9.647, 0.972, 9.187], [5.242, 9.297, 12.342], [10.417, 8.727, 8.715], [1.408, 10.241, 10.659], [2.529, 9.743, 5.6], [4.043, 5.24, 9.725], [0.84, 8.974, 7.403], [9.664, 7.336, 8.84], [9.82, 1.981, 7.932], [0.315, 0.647, 5.912], [0.837, 8.856, 10.038], [5.934, 2.507, 5.506], [5.158, 8.145, 8.27], [7.316, 0.536, 11.172], [3.138, 1.56, 12.455], [3.172, 1.15, 8.972], [7.266, 1.08, 12.712], [5.305, 6.587, 7.888], [2.983, 2.851, 11.479], [7.894, 6.068, 7.407], [4.719, 5.204, 11.221], [7.062, 10.428, 5.46], [6.722, 3.179, 9.486], [6.581, 5.103, 5.348], [7.075, 1.338, 7.658], [5.059, 8.904, 5.223], [7.426, 7.683, 5.387], [5.442, 8.216, 9.893], [1.039, 10.294, 12.204], [6.053, 0.899, 10.246], [7.509, 4.227, 10.492], [0.003, 4.905, 5.935], [1.467, 10.311, 6.685], [2.9, 5.617, 5.729], [6.392, 8.9, 7.528], [5.436, 4.038, 5.813], [4.316, 3.718, 11.767], [4.114, 6.216, 12.308], [8.612, 1.309, 10.441], [0.161, 3.307, 5.782], [8.515, 2.015, 5.609], [6.33, 5.22, 11.003], [2.273, 0.636, 14.774], [0.53, 1.033, 10.058], [2.928, 2.477, 9.888], [3.412, 1.572, 14.078], [6.089, 1.784, 8.88], [7.073, 1.446, 6.039], [10.377, 5.223, 7.534], [4.625, 1.343, 8.237], [3.629, 8.592, 5.893], [8.663, 5.026, 9.644], [6.535, 8.962, 5.889], [9.963, 1.967, 6.312], [4.356, 5.309, 8.153], [7.163, 10.217, 15.02], [9.2, 5.596, 5.214], [6.6, 1.066, 14.266], [2.909, 10.438, 10.049], [6.219, 8.499, 11.346], [9.356, 9.969, 8.69], [1.372, 5.433, 5.261], [4.016, 4.548, 5.142], [2.956, 5.472, 7.355], [5.168, 4.098, 7.429], [2.117, 0.875, 7.758], [1.637, 3.649, 11.953], [3.246, 7.139, 5.321], [9.157, 5.873, 8.387], [7.545, 9.457, 11.028], [4.29, 7.389, 23.858], [2.571, 7.493, 18.694], [0.793, 10.203, 23.813], [5.762, 1.704, 19.884], [4.41, 3.39, 20.304], [0.792, 3.584, 22.323], [4.293, 8.835, 22.336], [9.622, 2.395, 18.903], [6.044, 4.998, 21.842], [2.456, 5.847, 19.796], [10.092, 3.398, 14.362], [7.661, 3.599, 20.268], [4.291, 3.583, 22.325], [8.387, 3.811, 11.799], [2.812, 4.475, 18.533], [6.044, 10.248, 21.851], [0.791, 4.949, 23.798], [7.79, 10.203, 23.812], [7.794, 4.95, 23.798], [2.542, 4.997, 21.842], [7.986, 8.657, 20.246], [3.955, 0.92, 19.505], [2.512, 2.51, 19.376], [7.789, 2.145, 23.854], [2.437, 9.627, 17.455], [7.789, 7.39, 23.857], [7.941, 5.986, 19.283], [6.041, 6.245, 23.428], [7.859, 6.051, 16.874], [4.29, 2.143, 23.856], [0.792, 8.837, 22.338], [8.808, 3.085, 15.802], [8.789, 9.49, 16.247], [2.543, 2.468, 22.041], [9.542, 7.722, 22.046], [7.792, 8.836, 22.337], [9.541, 10.249, 21.856], [6.082, 4.766, 19.499], [6.041, 7.722, 22.045], [2.541, 10.25, 21.854], [9.541, 6.244, 23.428], [9.54, 1.002, 23.437], [2.541, 6.245, 23.428], [1.249, 0.86, 19.42], [9.567, 7.797, 19.414], [0.792, 2.145, 23.853], [9.428, 0.658, 19.701], [6.041, 0.998, 23.435], [9.11, 4.476, 17.397], [2.491, 9.654, 19.49], [3.358, 3.122, 14.592], [6.061, 5.562, 17.542], [0.944, 3.694, 20.231], [8.669, 7.808, 17.584], [3.163, 5.843, 15.987], [9.541, 2.47, 22.042], [4.296, 10.201, 23.81], [7.93, 4.97, 15.171], [4.293, 4.949, 23.798], [0.242, 6.109, 19.475], [9.378, 1.166, 16.173], [4.214, 8.934, 20.263], [3.24, 7.768, 16.743], [9.542, 4.997, 21.841], [6.04, 2.47, 22.042], [7.79, 3.584, 22.324], [2.542, 7.723, 22.046], [5.866, 3.005, 18.358], [9.504, 4.334, 19.481], [2.542, 1.0, 23.436], [7.429, 0.726, 19.55], [0.792, 7.389, 23.857], [6.922, 7.393, 12.357], [2.503, 2.258, 17.414], [7.919, 7.619, 15.263], [7.084, 2.399, 15.013], [0.529, 6.872, 13.539], [0.032, 9.324, 15.502], [10.177, 2.414, 12.358], [5.926, 8.027, 19.212], [3.169, 8.195, 14.74], [9.678, 9.9, 18.189], [1.105, 0.711, 16.76], [0.69, 8.836, 20.21], [5.106, 8.2, 16.919], [4.193, 3.856, 16.671], [1.373, 8.986, 13.887], [4.959, 0.961, 14.309], [2.399, 5.447, 13.743], [8.704, 6.2, 13.402], [4.608, 6.124, 19.847], [5.623, 8.347, 14.33]]}, "structure_after_r2SCAN": {"cell_angstrom": [10.5, 10.5, 29.0], "elements": "O Si Si O Si Si O O O O O O O O Si Si O Si O O Si O Si O O O O O O O O O Si Si Si Si O Si O O O O O O O O O Si Si Si O O Si O Si Si Si O O Si O Si O O O O O O O O Si O O O O Hf O Hf Hf O O Hf O O Hf O O O O O O O O O Hf O O O O Hf Hf O Hf Hf Hf O O Hf O Hf O O Hf Hf Hf O Hf O Hf Hf O Hf O O O O O O O O O O O O Hf O O Hf O O Hf Hf O O O O O O O O Nd Nd O O Sm O O Nd Sm O Nd Nd O Nd", "tags": "00111101010010011110101010000111100000111001111110000100010111100000100121211221211121122222111212121221122221222221121211111112212111122221121211111111111111111111", "positions_angstrom": [[3.792, 8.636, 7.529], [7.759, 6.128, 5.796], [9.63, 0.964, 9.164], [5.331, 9.224, 12.245], [10.412, 8.726, 8.709], [1.369, 10.297, 10.599], [2.529, 9.743, 5.6], [4.137, 5.22, 9.739], [0.84, 8.974, 7.403], [9.673, 7.328, 8.846], [9.82, 1.981, 7.932], [0.315, 0.647, 5.912], [0.82, 8.864, 10.046], [5.934, 2.507, 5.506], [5.158, 8.145, 8.27], [7.32, 0.448, 11.128], [3.188, 1.362, 12.181], [3.169, 1.148, 8.952], [7.32, 0.891, 12.689], [5.305, 6.587, 7.888], [2.857, 2.743, 11.414], [7.894, 6.068, 7.407], [4.757, 5.119, 11.248], [7.062, 10.428, 5.46], [6.768, 3.14, 9.416], [6.581, 5.103, 5.348], [7.075, 1.338, 7.658], [5.059, 8.904, 5.223], [7.426, 7.683, 5.387], [5.398, 8.208, 9.856], [0.841, 10.385, 12.103], [6.047, 0.888, 10.246], [7.572, 4.089, 10.471], [0.003, 4.905, 5.935], [1.467, 10.311, 6.685], [2.9, 5.617, 5.729], [6.392, 8.9, 7.528], [5.436, 4.038, 5.813], [4.047, 3.768, 11.822], [4.28, 6.185, 12.345], [8.609, 1.248, 10.421], [0.161, 3.307, 5.782], [8.515, 2.015, 5.609], [6.359, 4.914, 11.171], [2.28, 0.186, 14.377], [0.541, 1.069, 9.958], [2.909, 2.509, 9.802], [3.366, 1.243, 13.817], [6.088, 1.752, 8.874], [7.073, 1.446, 6.039], [10.377, 5.223, 7.534], [4.625, 1.343, 8.237], [3.629, 8.592, 5.893], [8.614, 5.056, 9.654], [6.535, 8.962, 5.889], [9.963, 1.967, 6.312], [4.356, 5.309, 8.153], [6.937, 9.694, 14.747], [9.2, 5.596, 5.214], [6.514, 0.671, 14.175], [2.883, 10.421, 10.004], [6.285, 8.444, 11.229], [9.356, 9.965, 8.647], [1.372, 5.433, 5.261], [4.016, 4.548, 5.142], [2.956, 5.472, 7.355], [5.168, 4.098, 7.429], [2.117, 0.875, 7.758], [1.464, 3.377, 11.952], [3.246, 7.139, 5.321], [9.157, 5.873, 8.387], [7.585, 9.396, 10.852], [4.045, 6.777, 23.343], [2.335, 7.017, 18.203], [0.548, 9.592, 23.298], [5.52, 1.121, 19.385], [4.182, 2.809, 19.795], [0.547, 2.972, 21.808], [4.048, 8.223, 21.821], [9.328, 1.909, 18.02], [5.799, 4.387, 21.326], [2.266, 5.438, 19.364], [10.236, 2.272, 14.682], [7.488, 2.988, 19.759], [4.046, 2.971, 21.81], [8.507, 3.646, 11.715], [2.451, 3.971, 18.183], [5.799, 9.636, 21.336], [0.546, 4.337, 23.283], [7.545, 9.591, 23.297], [7.549, 4.338, 23.283], [2.297, 4.385, 21.327], [7.696, 8.071, 19.748], [3.696, 0.35, 19.082], [2.283, 1.989, 18.969], [7.544, 1.533, 23.339], [2.233, 9.172, 16.975], [7.544, 6.778, 23.341], [7.62, 5.459, 18.914], [5.796, 5.633, 22.913], [7.68, 5.505, 16.341], [4.045, 1.531, 23.341], [0.547, 8.225, 21.823], [8.713, 2.412, 15.929], [8.592, 8.923, 15.895], [2.298, 1.857, 21.526], [9.297, 7.11, 21.531], [7.547, 8.224, 21.822], [9.296, 9.637, 21.341], [5.924, 4.203, 19.018], [5.796, 7.11, 21.53], [2.296, 9.638, 21.338], [9.296, 5.632, 22.913], [9.295, 0.39, 22.922], [2.296, 5.633, 22.913], [0.966, 0.352, 18.923], [9.352, 7.292, 18.99], [0.547, 1.533, 23.338], [9.225, 0.24, 19.15], [5.796, 0.386, 22.92], [9.022, 4.165, 17.09], [2.275, 9.15, 19.012], [3.191, 2.78, 14.344], [5.878, 4.966, 17.024], [0.559, 2.962, 19.746], [8.625, 7.146, 17.105], [2.997, 5.41, 15.701], [9.296, 1.858, 21.527], [4.051, 9.589, 23.295], [8.172, 4.374, 14.766], [4.048, 4.337, 23.283], [0.045, 5.585, 19.143], [9.006, 0.379, 15.959], [3.983, 8.335, 19.756], [3.071, 7.369, 16.326], [9.298, 4.385, 21.325], [5.795, 1.858, 21.527], [7.545, 2.972, 21.808], [2.297, 7.111, 21.531], [5.667, 2.443, 17.89], [9.309, 3.868, 19.066], [2.297, 0.388, 22.921], [7.238, 0.215, 19.072], [0.547, 6.778, 23.342], [6.968, 7.242, 12.069], [2.434, 1.749, 17.038], [7.579, 7.018, 14.848], [6.968, 1.915, 15.082], [0.42, 6.371, 13.123], [-0.19, 8.792, 15.023], [10.125, 2.078, 12.47], [5.721, 7.399, 18.749], [2.987, 7.654, 14.313], [9.424, 9.264, 17.885], [0.909, 0.351, 16.209], [0.521, 8.262, 19.741], [4.949, 7.756, 16.521], [3.947, 3.418, 16.398], [1.199, 8.54, 13.406], [4.892, 0.719, 14.111], [2.404, 5.178, 13.525], [8.618, 5.838, 13.063], [4.4, 5.542, 19.323], [5.47, 7.87, 13.996]]}, "notes_on_the_results": {"known_limit": "Where our DFT code holds a lanthanide's 4f shell in the core, it uses pslibrary's PAW files with an added f projector. That projector was set by agreement with VASP, so a repeat in VASP isn't wholly independent. "}, "run_times": ["melt and quench of 2 cells with the learned potential PET-MAD, 64 runs (164 atoms): 2,916 to 4,838 s each on 4 vCPUs (AMD EPYC, Intel Xeon).", "r²SCAN relaxation in our DFT code, 128 runs (164 atoms): 154 to 1,115 s each on 16 vCPUs (AMD EPYC, Intel Xeon).", "HSE06 single point in our DFT code, 4 runs (164 atoms): 474 to 1,267 s each on 16 vCPUs (AMD EPYC, Intel Xeon)."]}